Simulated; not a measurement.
{"formula": "Cs2CrCl6", "space_group": "P6_3mc", "property": "relaxed structure and formation energy", "method": {"name": "r²SCAN+U+rVV10 (U = 1 eV on Cr)", "program": "dft", "known_error": "On oxides and halides with a U in our tests, it missed measured formation enthalpies by 0.03 eV per atom and volumes by 2% on average. Its competing phases and elements may have used any of our builds. Put on one zero, their energies agreed within 0.13 meV per atom in nine of ten, but about one magnetic run in fifty ended in another state."}, "notes": ["A learned potential took the relaxation's first steps, and DFT finished it. No distortion of lower symmetry was looked for, except any that an order of spins or orbitals brings, so the crystal may be unstable against one.", "The hull is built from a list of measured and predicted phases of these elements, in the same method. Most of those were relaxed by a learned potential and then loosely by DFT, which in a few left the potential's cell as it was.", "The energies of the metals with a U, and of O₂, F₂ and Cl₂, each have a shift that is fitted to measured formation enthalpies.", "A label such as Cs1 counts that element's sites, in the structure's order.", "The formation energy is relative to bcc Cs, Cr's fitted energy and Cl₂'s fitted energy.", "In our tests on five chlorides and bromides, the gap in r²SCAN with a U was up to 1.5 eV too narrow.", "r²SCAN+U+rVV10 can choose the wrong magnetic order, or give one to a crystal that really has none."], "caution": "Some of these results are doubtful; see the notes after them.", "structure": {"cell": {"a": 7.117, "c": 11.541}, "sites": [["Cs", "2a", 0, 0, 0], ["Cs", "2b", "1/3", "2/3", 0.2417], ["Cr", "2b", "1/3", "2/3", 0.8646], ["Cl", "6c", 0.1794, 0.8206, 0.752], ["Cl", "6c", 0.4857, 0.5143, 0.9807]], "relaxed_in": "r²SCAN+U+rVV10 (U = 1 eV on Cr)", "before_relaxation": {"source": "a calculated one from the Alexandria database", "space_group": "P6_3mc", "cell": {"a": 7.334, "c": 12.212}, "sites": [["Cs", "2a", 0, 0, 0], ["Cs", "2b", "1/3", "2/3", 0.2467], ["Cr", "2b", "1/3", "2/3", 0.8714], ["Cl", "6c", 0.1836, 0.8164, 0.7637], ["Cl", "6c", 0.4815, 0.5185, 0.9817]]}}, "values": {"formation_energy_eV_per_atom": -1.682, "energy_above_hull_meV_per_atom": 64, "band_gap_eV": 0.3, "gap_is_direct": true, "least_direct_gap_eV": 0.3, "density_g_per_cm3": 3.48, "volume_Å3_per_atom": 28.12, "magnetic_order": "ferromagnetic", "kind_of_order_is_decided_in_this_method": true, "net_moment_μB_per_formula_unit": 2.0, "dimensions_of_bonding": 3, "is_polar": true, "nearest_neighbours_Å": {"Cr–Cl": 2.3, "Cs–Cl": 3.55}, "neighbours": {"Cs1": "12 Cl (6 at 3.57, 3 at 3.62 and 3 at 3.65 Å) [CsCl₁₂ cuboctahedron]", "Cs2": "12 Cl (6 at 3.55 and 6 at 3.56 Å) [CsCl₁₂ anticuboctahedron]", "Cr": "6 Cl (3 at 2.30 and 3 at 2.31 Å) [CrCl₆ octahedron]", "Cl1": "1 Cr at 2.30 Å and 4 Cs (2 at 3.56, 1 at 3.62 and 1 at 3.65 Å)", "Cl2": "1 Cr at 2.31 Å and 4 Cs (2 at 3.55 and 2 at 3.57 Å)"}, "lowest_mixture_of_other_formulas": [{"formula": "Cs3Cr2Cl9", "space_group": "P6_3/mmc", "share_of_atoms": 0.778, "formation_energy_eV_per_atom": -1.889, "structure_is_from": "the Materials Project"}, {"formula": "CsCl3", "space_group": "Pnma", "share_of_atoms": 0.222, "formation_energy_eV_per_atom": -1.248, "structure_is_by_analogy": true}], "energy_above_that_mixture_meV_per_atom": 64}, "notes_on_the_results": {"notes": ["Another structure of this formula, one built by analogy with a form of Cs₂MnCl₆, in space group Fm-3m, lies 8 meV per atom below the crystal. That structure has a formation energy of −1.690 eV per atom and 28.3 Å³ per atom, and is listed with 9 atoms in its primitive cell. On its own mesh of k-points, that structure's gap is 0.3 eV in r²SCAN+U+rVV10 (a full calculation may find another magnetic order, and a gap that differs by about 1 eV).", "Occupations of the d shells' natural orbitals, out of 1 for each spin, with U = 1 eV on Cr: Cr, majority 0.98 × 2, 0.49 × 2, 0.40 and minority 0.35 × 2, 0.16, 0.12 × 2.", "The electrons with a U may settle in several states, and this is the lowest that a search found in this cell.", "The band gap is direct, at Γ. Both edges of the gap belong to the majority spin."]}, "run_times": {"relaxation_and_ground_state": ["The learned potential PET-OMat, first guess at the structure, which DFT may not use (18 atoms): 14 s on 4 vCPUs (Intel Xeon).", "r²SCAN+U+rVV10 single point, 12 runs (18 atoms, spin-polarised): from 30 s (18 k-points, light settings) to 2.1 min (32 k-points) on 4 vCPUs (Intel Xeon), summing to 14 min.", "r²SCAN+U+rVV10 single point, 16 runs (spin-polarised): from 8 s (18 atoms, 48 k-points, light settings) to 82 s (36 atoms, 50 k-points, light settings) on 16 vCPUs, summing to 9.5 min.", "r²SCAN+U+rVV10 search for the lowest filling of the orbitals, 2 runs (18 atoms, 2×2×2 k-mesh, spin-polarised, light settings): 32 s to 5.7 min each on 4 vCPUs (Intel Xeon).", "r²SCAN+U+rVV10 relaxation (18 atoms, 48 k-points, spin-polarised, 5 steps): 35 s on 16 vCPUs (Intel Xeon).", "r²SCAN+U+rVV10 single point (18 atoms, 48 k-points, light settings): 33 s on 4 vCPUs (Intel Xeon).", "r²SCAN+U+rVV10 single point with band energies, 2 runs (18 atoms, 108 k-points, spin-polarised): 47 s (bands at 3 k-points) and 83 s (bands at 48 k-points) on 16 vCPUs.", "Together these used 4.7 vCPU-hours."]}}